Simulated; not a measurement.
{"formula": "C6H10N6O4", "space_group": "P-1", "property": "band gap", "method": {"name": "HSE06, without phonons or spin–orbit coupling, but for the values that name the coupling", "program": "dft", "known_error": "In our tests on crystals of molecules or rare-gas atoms, HSE06's gap was 2 to 4.6 eV narrower than our G₀W₀'s and 3.8 narrower than one measured band gap, though 0.3 above one edge of absorption."}, "notes": ["HSE06's band edges were sought on its k-mesh, at points where the ground state's bands lie at or near their edges, and where its own levels pointed to a narrower gap. So a place that symmetry doesn't fix is usually taken from those bands, and is only rough.", "Coordinates of k are in the reciprocal axes of the conventional cell."], "values": {"band_gap_eV": 5.63, "gap_type": "indirect", "valence_top_at": "zone-boundary point k = (0, 0.5, −0.5)", "conduction_bottom_at": "near k = (0.35, −0.33, 0.21)", "least_direct_gap_eV": 5.68, "least_direct_gap_at": "zone-boundary point k = (0, 0.5, 0)", "band_gap_with_spin_orbit_eV": 5.63}, "structure": {"cell": {"a": 5.112, "b": 7.239, "c": 12.979, "alpha": 104.48, "beta": 95.85, "gamma": 105.57}, "sites": [["C", "2i", 0.0091, 0.1644, 0.1845], ["C", "2i", 0.0821, 0.7874, 0.9799], ["C", "2i", 0.2257, 0.672, 0.4443], ["C", "2i", 0.3012, 0.7356, 0.3465], ["C", "2i", 0.3455, 0.3797, 0.1221], ["C", "2i", 0.4571, 0.7147, 0.5386], ["H", "2i", 0.0836, 0.1132, 0.332], ["H", "2i", 0.0754, 0.7453, 0.4746], ["H", "2i", 0.1088, 0.5129, 0.4181], ["H", "2i", 0.2073, 0.7705, 0.1312], ["H", "2i", 0.2431, 0.0146, 0.7447], ["H", "2i", 0.2665, 0.4599, 0.7907], ["H", "2i", 0.3322, 0.436, 0.9201], ["H", "2i", 0.3414, 0.1473, 0.569], ["H", "2i", 0.4043, 0.3203, 0.2731], ["H", "2i", 0.4543, 0.9263, 0.0783], ["O", "2i", 0.1304, 0.6935, 0.2643], ["O", "2i", 0.3054, 0.1694, 0.4616], ["O", "2i", 0.3996, 0.6359, 0.6118], ["O", "2i", 0.4397, 0.1629, 0.647], ["N", "2i", 0.0542, 0.9182, 0.7378], ["N", "2i", 0.1729, 0.8762, 0.9045], ["N", "2i", 0.1729, 0.3392, 0.0299], ["N", "2i", 0.2612, 0.8301, 0.0704], ["N", "2i", 0.2697, 0.2917, 0.2001], ["N", "2i", 0.4045, 0.4919, 0.8595]], "relaxed_in": "r²SCAN+rVV10", "starting_structure": "a measured one from the Crystallography Open Database"}, "ground_state": {"method": "r²SCAN+rVV10", "program": "dft", "energy_above_hull_meV_per_atom": 60, "band_gap_eV": 4.67, "magnetic_order": "none"}, "notes_on_the_results": {"notes": ["Spin–orbit coupling doesn't change the gap in r²SCAN on this structure, and so is taken not to change HSE06's.", "The remaining notes are on the crystal's structure and ground state.", "Its volume ends 7% smaller than in the measured structure from which it began. The calculation leaves out thermal and zero-point expansion."]}, "run_times": {"this_property": ["HSE06 single point with band energies (52 atoms, 18 k-points, bands at 7 k-points): 24 s on 16 vCPUs (AMD EPYC).", "r²SCAN single point, 2 runs (52 atoms): 7 s (24 k-points) and 19 s (112 k-points) on 16 vCPUs (Intel Xeon).", "r²SCAN single point with band energies, 2 runs (52 atoms, 24 k-points): 17 s (bands at 107 k-points) and 19 s (bands at 44 k-points) on 16 vCPUs.", "r²SCAN+SOC single point with band energies (52 atoms, 24 k-points, with a search for the band edges over many further k-points): 17 s on 16 vCPUs (AMD EPYC).", "Together these used 27 vCPU-minutes.", "Of these, the runs added for a study of the band edges with spin–orbit coupling (methods run: r²SCAN, r²SCAN+SOC) used 21 vCPU-minutes.", "A calculation may also rest on runs that weren't added for it."]}}